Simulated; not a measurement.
{"formula": "Ba3Pd3Ga8", "space_group": "Immm", "property": "orbital make-up of the electronic states", "method": {"name": "r²SCAN, with Löwdin's projections of the states", "program": "our DFT code", "known_error": "In our tests on 61 crystals, our DFT code and VASP agreed within 0.05 eV on a centre and 1 point on a share nine times in ten, but another choice of orbitals often changes a share by 10 to 60% of itself, and typically moves a centre by 0.1 eV, or by 0.3 for an early metal's d and 0.7 for a metal's p."}, "notes": ["Our DFT code projects the states on free atoms' orbitals, made orthogonal by Löwdin's method, and our own script averages over energy, so counts and shares are approximate.", "A shell's centre is the mean energy of the middle 80% of its filled states, over all its element's atoms, and its marks are the means around their 10% and 90% points. Its count includes its share of the bonds, so a formally empty shell has one too.", "Energies are from the Fermi level, and states are counted down to −12 eV, or −17 for Ba 5p, Ga 4s and Ga 4p. A shell may have gaps between its marks, so its centre is a mean and needn't be a level. Weight in a distant band can pull a mark far out, and the centre too.", "Densities of states are of both spins, and are converged to about 5%, except beside narrow peaks and in dips. Those at the Fermi level are averaged over about 0.1 eV, so beside a steep edge they take in its tail.", "The rest of the states lies in shells that aren't named, such as most elements' outer s, or in no orbital, as between the atoms. Most metals' empty p shells aren't projected on, so their neighbours' counts and shares take in part of that weight.", "The empty d shell of Ba is projected on for the shares, and not for the counts.", "The d shell of Ba is wide enough to take in part of the neighbours' states, so its weight at the Fermi level can be too high.", "These states are calculated without spin–orbit coupling, which would split Ba 5p."], "structure": {"cell": {"a": 4.41, "b": 11.377, "c": 12.595}, "sites": [["Ba", "2a", 0, 0, 0], ["Ba", "4i", 0, 0, 0.314], ["Pd", "2d", 0.5, 0, 0.5], ["Pd", "4h", 0, 0.2407, 0.5], ["Ga", "8l", 0, 0.293, 0.1091], ["Ga", "8l", 0, 0.3266, 0.3162]], "relaxed_in": "r²SCAN", "starting_structure": "a calculated one from the Alexandria database"}, "values": {"filled_shells": {"Ba 5p": {"electrons_per_atom": 5.9, "centre_eV": -13.67, "lower_mark_eV": -14.3, "upper_mark_eV": -12.5}, "Pd 4d": {"electrons_per_atom": 9.4, "centre_eV": -3.17, "lower_mark_eV": -4.6, "upper_mark_eV": -2.0}, "Ga 4s": {"electrons_per_atom": 1.2, "centre_eV": -6.24, "lower_mark_eV": -9.0, "upper_mark_eV": -1.9}, "Ga 4p": {"electrons_per_atom": 2.3, "centre_eV": -2.91, "lower_mark_eV": -8.2, "upper_mark_eV": -0.5}}, "states_at_the_fermi_level_per_eV_per_atom": 0.26, "mean_states_per_eV_per_atom_in_ranges_from_the_fermi_level": {"−1.5 to 0 eV": 0.49, "−0.3 to 0 eV": 0.31, "0 to 0.3 eV": 0.3, "0 to 1.5 eV": 0.42}, "shares_at_the_fermi_level_percent": {"Ga 4p": 54, "Ba 5d": 22, "Pd 4d": 10, "Ga 4s": 8, "the rest": 7}, "states_at_the_fermi_level_per_eV_per_atom_of_its_element": {"Ba 5d": 0.27, "Pd 4d": 0.12, "Ga 4s": 0.035, "Ga 4p": 0.24}}, "ground_state": {"method": "r²SCAN", "program": "our DFT code", "energy_above_hull_meV_per_atom": 63, "magnetic_order": "none"}, "notes_on_the_results": {"notes": ["Within 1.5 eV of the Fermi level the density of states, per eV and atom and averaged over about 0.1 eV, is highest (0.61) at −0.90 eV. Within 1.5 eV of the Fermi level it is lowest (0.26) at −0.05 eV."]}, "run_times": {"this_property": ["Our DFT code, r²SCAN single point with density of states, 2 runs (14 atoms, 9×9×9 k-mesh, 16×16×16 k-mesh for the density of states): 88 s to 2.1 min each on 16 vCPUs (AMD EPYC).", "Of these, the runs added for the analysis of the shells (methods run: r²SCAN) used 23 vCPU-minutes.", "Of these, the runs added for the analysis of the Fermi level (methods run: r²SCAN) used 33 vCPU-minutes.", "A calculation may also rest on runs that weren't added for it."]}}